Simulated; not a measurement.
{"formula": "Mg3Te2Se", "space_group": "Cc", "property": "point defect", "of": {"defect": "Mg vacancy", "site": ["Mg", "4a", 0.0302, 0.416, 0.023]}, "method": {"name": "r²SCAN+rVV10 supercell at one k-point, searched from several starting structures in PBEsol, corrected for its size, and set against HSE06's band edges", "program": "VASP 6.6.1, with our DFT code for the band edges and the permittivity, and pydefect 0.10.1 for the correction"}, "notes": ["The band edges are HSE06's, by our DFT code, 3.2 eV apart. Aligned by the mean electrostatic potential, HSE06's valence-band top lies 0.29 eV below r²SCAN+rVV10's, and its conduction-band bottom 0.01 eV below r²SCAN+rVV10's, whose gap is 2.93 eV with the supercell's settings. These values leave out spin–orbit coupling, which narrows the ground state's gap by 0.19 eV. Unless it is said below, a deep level stays put while those edges move, so its depth changes by that edge's shift.", "The remaining notes are on the crystal's structure and ground state.", "The gap in r²SCAN+rVV10 is typically 20 to 30% too narrow, by our tests.", "With spin–orbit coupling a gap in r²SCAN+rVV10 is usually too narrow, so it needn't be nearer the real one than the gap without."], "caution": "Some of these results are doubtful; see the notes after them.", "structure": {"cell": {"a": 7.672, "b": 13.301, "c": 7.658, "beta": 109.33}, "sites": [["Mg", "4a", 0, 0.0735, 0], ["Mg", "4a", 0.0055, 0.239, 0.5225], ["Mg", "4a", 0.0302, 0.416, 0.023], ["Te", "4a", 0.3851, 0.0843, 0.1393], ["Te", "4a", 0.3874, 0.254, 0.6392], ["Se", "4a", 0.3868, 0.4202, 0.1406]], "relaxed_in": "r²SCAN+rVV10", "starting_structure": "a calculated one from the Alexandria database"}, "values": {"stable_charges": null, "transition_levels": null, "formation_energy_with_fermi_level_at_valence_band_top_eV": null, "formation_energy_with_fermi_level_in_mid_gap_eV": null}, "ground_state": {"method": "r²SCAN+rVV10", "program": "our DFT code", "energy_above_hull_meV_per_atom": 18, "magnetic_order": "none"}, "notes_on_the_results": {"notes": ["Charges from +4 to −2 were calculated, in a supercell of 48 atoms whose images lie 11.7 Å apart. There, at one mean-value k-point, away from Γ, VASP relaxed 42 defect structures with PBEsol, and then, with r²SCAN+rVV10, the best at each charge that the defect held. A relaxation stops, often at its first step in the second functional, once it is predicted to gain under 4 meV more in the first or 8 meV in the second, and that gain is counted. One that runs out of steps may have up to 50 meV left. The size correction (after Kumagai and Oba) uses a static permittivity of 7.1. Of three sites it is on the one that is lowest at a charge of −2, by 0.02 and 0.03 eV in PBEsol. Its other charges were started only there, and on another site its levels may differ.", "The defect's levels aren't settled, since at a charge of +1 the whole cell rearranged. Started from the same rearrangement, the perfect supercell gains nothing that matters in PBEsol, so the rearrangement is the defect's own, and reaches too far for this cell.", "The study goes on without counting those runs of the defect, so none of the numbers below is settled. As the Fermi level rises through the gap, the defect's charge goes from +2 to −1, then −2. (+2/−1) isn't settled: at a charge of +1, a state that holds its electron may be missing. Whatever that state's energy, the charges +2 and 0 cross 0.66 eV above the valence-band top and 2.54 eV below the conduction-band bottom. (−1/−2) lies 1.89 eV above the valence-band top and 1.31 eV below the conduction-band bottom: its hole traps itself on a single Te (one with 3 Mg neighbours). That comes from the closed shell's own orbital, counted from the band edge, which avoids the self-interaction that spreads such a carrier. This level moves with that edge, so HSE06's shift is no part of its depth.", "At a charge of −2, its nearest Se (at first 2.58 Å away) moves about 0.05 Å inwards, and its 3 nearest Te (at first 2.78 Å away) move about 0.15 Å inwards. At a charge of +2, one Te atom nearby moves 3.4 Å, into the empty site, and then has 1 Se at 2.88 Å and 2 Te at 2.91 Å. At a charge of −1 the defect has the trapped hole. 64% of its orbital is on one Te, with 13% on another Te nearby. The first Te's 3 bonds to Mg, of 2.72 Å, lengthen by 0.11 Å.", "Formation energy, not settled: 1.55 eV with the Fermi level in mid-gap (1.31 eV at the valence-band top and −1.37 eV at the conduction-band bottom), under the conditions of growth that favour the defect most, with a chemical potential, counted from the element at 0 K, of −1.97 eV for Mg, in equilibrium with solid MgTe from the Materials Project and solid MgTe₂ from the Materials Project. Under the conditions that favour it least, it costs 1.97 eV more. Where the energy is below zero, the defect would form until it had moved the Fermi level. These energies put the crystal 18 meV per atom above its competing phases of other formulas, which is within the functional's error, so it is taken as level with them, which narrows the chemical potentials' range or fixes them.", "At a charge of −1 the defect can capture an electron from the conduction-band bottom, which frees 1.31 eV. Its luminescence isn't settled, since its levels aren't, so these numbers are only for information. The atoms then move, by 3.7 amu^½ Å in mass-weighted distance, and give 0.34 eV to phonons, so the emission peaks at 0.96 eV. Of that relaxation, 0.10 eV is the correction for the cell's size, mostly for the ions' polarisation beyond it. The motion and its forces are only those within the cell. By the forces that set off that motion, the phonons' mean energy is 27 meV, and so the Huang–Rhys factor is 13. That makes the band 0.23 eV wide at half its height in the cold, and 0.33 eV at 300 K. The two states' parabolas cross 0.68 eV up, which is the classical barrier to capture without light. Any error in HSE06's gap passes into these energies.", "At a charge of +3, +2, +1 and 0 at least one starting structure didn't settle, or rearranged the whole cell, and is left out. At a charge of 0 or above, the vacancy's holes can bond the anions around it in many ways. So further starting structures brought those anions together, or moved one towards the empty site. The most promising new structures, if any, were also relaxed in r²SCAN+rVV10, and count where it finds them clearly lower. A still lower one isn't ruled out.", "These further numbers aren't settled. A state at a charge of +1 isn't counted, since the whole cell rearranged. If it is counted, then by r²SCAN+rVV10's own states, at +4, +3, +2, +1, 0, −1 and −2, without the trapped one, (+2/+1) lies 0.59 eV above the valence-band top, and (+1/0) lies 0.73 eV above the valence-band top.", "At a charge of +2 it has in effect become Te on Mg's site beside a vacancy of Te. No barrier to that change was calculated, so a plain vacancy may persist, with other levels. Only the nearest neighbours are listed, so longer bonds may be left out."], "on_the_method": {"known_error": "This sort of defect wasn't checked systematically, but donors' levels deeper than 0.1 eV were 0.4 eV from measured ones on average, and anion vacancies' 0.6 eV; formation energies were 0.5 eV off for Schottky and Frenkel pairs, nearly all in halides, and a like calculation of neutral oxygen vacancies was 0.8 eV off."}}, "run_times": {"this_property": ["Our DFT code, r²SCAN single point, 2 runs (12 atoms): 9 s (3×3×3 k-mesh) and 24 s (5×5×5 k-mesh) on 4 vCPUs (AMD EPYC).", "Our DFT code, r²SCAN single point with band energies (12 atoms, 3×3×3 k-mesh, bands at 72 k-points): 13 s on 16 vCPUs (AMD EPYC).", "Our DFT code, r²SCAN single point with band energies (12 atoms, 3×3×3 k-mesh, bands at 13 k-points): 17 s on 4 vCPUs (AMD EPYC).", "Our DFT code, HSE06 single point with band energies (12 atoms, 20 k-points, bands at 2 k-points): 1.7 min on 16 vCPUs (AMD EPYC).", "Our DFT code, r²SCAN single point with band energies (12 atoms, 4×4×4 k-mesh, bands at 4 k-points): 24 s on 4 vCPUs (AMD EPYC).", "Our DFT code, r²SCAN DFPT Γ-point phonons, permittivity and Born charges with their ground state (12 atoms, 3×3×3 k-mesh, further k-points of its own for the field's response): 80 s on 16 vCPUs (AMD EPYC).", "pydefect, finite-size charge corrections, 49 runs: 2 to 6 s each on 4 vCPUs (AMD EPYC), summing to 2.6 min.", "Its runs, timed or not, include those on the perfect crystal, and any on an element, but not those behind its hull of competing phases."]}}